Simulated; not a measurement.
{"formula": "KNaIrF6", "space_group": "P312", "property": "orbital make-up of the electronic states", "method": {"name": "r²SCAN, with Löwdin's projections of the states", "program": "our DFT code", "known_error": "In our tests on 61 crystals, our DFT code and VASP agreed within 0.05 eV on a centre and 1 point on a share nine times in ten, but another choice of orbitals often changes a share by 10 to 60% of itself, and typically moves a centre by 0.1 eV, or by 0.3 for an early metal's d and 0.7 for a metal's p."}, "notes": ["Our DFT code projects the states on free atoms' orbitals, made orthogonal by Löwdin's method, and our own script averages over energy, so counts and shares are approximate.", "A shell's centre is the mean energy of the middle 80% of its filled states, over all its element's atoms, and its marks are the means around their 10% and 90% points. Its count includes its share of the bonds, so a formally empty shell has one too.", "What a shell has below the lowest energy that is counted, as in the 2s bands of N, O and F, is left out, so its count can be short.", "Energies are from the valence-band top, and states are counted down to −12 eV, or −17 for K 3p. A shell may have gaps between its marks, so its centre is a mean and needn't be a level. Weight in a distant band can pull a mark far out, and the centre too.", "The shares of the highest filled and the lowest empty state are means over any states that are degenerate with them. Those within 0.3 eV can differ, since a flatter band nearby can outweigh that state.", "The rest of the states lies in shells that aren't named, such as most elements' outer s, or in no orbital, as between the atoms. Most metals' empty p shells aren't projected on, so their neighbours' counts and shares take in part of that weight.", "These states are calculated without spin–orbit coupling, which would split Ir 5d.", "The remaining notes are on the crystal's structure and ground state.", "The magnetic orders were compared without spin–orbit coupling, which is strong on Ir, and can change which is lowest.", "r²SCAN can choose the wrong magnetic order, or give one to a crystal that really has none."], "caution": "The crystal's structure or ground state is in some doubt; see the notes after the results.", "structure": {"cell": {"a": 5.664, "c": 5.499}, "sites": [["K", "1a", 0, 0, 0], ["Na", "1d", "1/3", "2/3", 0.5], ["Ir", "1f", "2/3", "1/3", 0.5], ["F", "6l", 0.3858, 0.046, 0.6995]], "relaxed_in": "r²SCAN", "starting_structure": "a calculated one from the Alexandria database"}, "values": {"filled_shells": {"K 3p": {"electrons_per_atom": 6.0, "centre_eV": -11.81, "lower_mark_eV": -11.8, "upper_mark_eV": -11.8}, "Ir 5d": {"electrons_per_atom": 6.4, "centre_eV": -3.3, "lower_mark_eV": -6.9, "upper_mark_eV": -0.1}, "F 2p": {"electrons_per_atom": 5.6, "centre_eV": -4.47, "lower_mark_eV": -6.5, "upper_mark_eV": -2.9}}, "shares_within_0.3_eV_of_the_valence_band_top_percent": {"Ir 5d": 67, "F 2p": 32, "the rest": 1}, "shares_within_0.3_eV_of_the_conduction_band_bottom_percent": {"Ir 5d": 73, "F 2p": 26, "the rest": 1}, "shares_of_the_highest_filled_state_percent": {"Ir 5d": 66, "F 2p": 33, "the rest": 1}, "shares_of_the_lowest_empty_state_percent": {"Ir 5d": 74, "F 2p": 24, "the rest": 2}, "other_spins_edge_below_the_valence_band_top_eV": 0.29, "other_spins_edge_above_the_conduction_band_bottom_eV": 2.75, "top_and_bottom_have_opposite_spins": false}, "ground_state": {"method": "r²SCAN", "program": "our DFT code", "energy_above_hull_meV_per_atom": 22, "magnetic_order": "ferromagnetic", "kind_of_order_is_decided_in_this_method": false}, "notes_on_the_results": {"notes": ["The highest energy at which K 3p holds most of the states is −11.76 eV, and the next band begins 4.75 eV above that.", "The remaining notes are on the crystal's structure and ground state.", "The magnetic order is undecided, since the lowest states are too close to rank with confidence.", "The gap depends on the order: in r²SCAN and on the same k-points, another state, with opposed spins and no net moment, has a gap that is 0.09 eV wider.", "Without a U, the gap in r²SCAN of a compound with moments on an open d shell can be several times too narrow.", "Spin–orbit coupling takes the ground state's largest spin moment from 0.53 to 0.31 μB."]}, "run_times": {"this_property": ["Our DFT code, r²SCAN single point with density of states (9 atoms, 6×6×6 k-mesh, 1,440-point k-mesh for the density of states, spin-polarised): 17 s on 16 vCPUs (AMD EPYC)."]}}